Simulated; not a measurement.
{"formula": "AgZn2GaO4", "space_group": "I-42m", "property": "point defect", "of": {"defect": "Al on Zn's site"}, "method": {"name": "DD-RSH-CAM supercell at one k-point, with the atoms held where r²SCAN left them after a search in PBEsol, and corrected for its size", "program": "VASP 6.6.1, with our DFT code for the band gap and the permittivities, and pydefect 0.10.1 for the correction", "known_error": "Seventeen donors' levels were 0.19 eV from measured ones on average, but the six deeper than 0.1 eV were 0.4 off and the worst 1.7."}, "notes": ["Charges from +1 to −1 were calculated, in a supercell of 64 atoms whose images lie 9.7 Å apart. There, at one mean-value k-point, away from Γ, VASP relaxed nine defect structures with PBEsol, and then, with r²SCAN, the best at each charge that the defect held. A relaxation stops, often at its first step in the second functional, once it is predicted to gain under 4 meV more in the first or 8 meV in the second, and that gain is counted. One that runs out of steps may have up to 50 meV left. The size correction (after Kumagai and Oba) uses a static permittivity of 9.4 to 10.9 by axis.", "Only the nearest neighbours are listed, so longer bonds may be left out.", "The remaining notes are on the crystal's structure and ground state.", "r²SCAN puts Cu's and Ag's filled d levels too high, so such a compound's gap is typically 0.8 to 1.5 eV too narrow, and can close."], "caution": "Some of these results are doubtful; see the notes after them.", "values": {"host_band_gap_eV": 2.71, "stable_charges": [1, 0], "further_charges_may_be_stable": true, "transition_levels": [{"charges": "+1/0", "above_valence_band_eV": 2.69, "below_conduction_band_eV": 0.03, "kind": "shallow donor"}]}, "structure": {"cell": {"a": 4.84, "c": 8.588}, "sites": [["Ag", "2a", 0, 0, 0], ["Zn", "4d", 0, 0.5, 0.25], ["Ga", "2b", 0, 0, 0.5], ["O", "8i", 0.2091, 0.2091, 0.3637]], "relaxed_in": "r²SCAN", "starting_structure": "a calculated one from the Alexandria database"}, "ground_state": {"method": "r²SCAN", "program": "our DFT code", "energy_above_hull_meV_per_atom": 79, "magnetic_order": "none"}, "notes_on_the_results": {"notes": ["VASP then ran DD-RSH-CAM on two of the defect's structures and on the perfect cell, with the atoms held. Those are the states that were stable in r²SCAN or might become so, and the hybrid hasn't tested any other charge. The valence-band top is the perfect cell's highest level, moved by r²SCAN's step from its k-point to the true top, and the gap of 2.7 eV is DD-RSH-CAM's by our DFT code. DD-RSH-CAM's share of exact exchange falls from 100% at short range to 20% at long range, which is the inverse of the crystal's electronic permittivity, and is half way between at 0.3 Å.", "As the Fermi level rises through the gap, the defect's charge goes from +1 to 0. (+1/0) is shallow: no deeper state of its electron was found, and a hydrogen-like model with a calculated band mass of 0.19 free-electron masses binds it by roughly 0.027 eV. No negative state was found to be stable in the gap.", "Counting from the valence-band top, the study from r²SCAN's energies, in HSE06's gap of 1.6 eV, has (+1/0) shallow, about 0.027 eV from the conduction-band bottom by a hydrogen-like model.", "At a charge of +1, it has 4 O at 1.80 Å, where Zn had 4 O at 1.99 Å.", "In DD-RSH-CAM some of the charge is in a band at a charge of 0, so that state is left out.", "At a charge of −1 the extra electrons spread widely from each of the search's usual starting structures that settled in PBEsol, whose conduction band lies too low. So three distorted starting structures were relaxed again at a k-point where that band lies 1.03 eV higher. None gave a settled structure with those electrons localised in the gap. A DX centre isn't ruled out.", "These further numbers aren't settled. A state at a charge of 0 isn't counted, since some of the charge is in a band. If it is counted, then by DD-RSH-CAM's own states, at +1 and 0, (+1/0) lies 0.34 eV inside the conduction band. The energy of so spread an electron depends on the cell. At its one k-point, the perfect crystal's lowest empty level lies 0.94 eV above the conduction-band bottom, and the electron gains up to 0.39 eV by exchange with itself.", "A shallow level's depth isn't the hybrid's own, since the model takes its mass and permittivity from the study in r²SCAN. In our tests on nine oxides of Zn, Cd or main-group metals, DD-RSH-CAM's gap was always wider than the measured one, by 0.7 eV on average. So this gap may be too wide, and levels may lie nearer one edge or both than is given."]}, "run_times": {"this_property": ["Our DFT code, r²SCAN DFPT permittivity and Born charges with their ground state (8 atoms, 432 k-points, 12×12×12 k-mesh for the density and further k-points of its own for the field's response): 97 s on 16 vCPUs (AMD EPYC).", "Our DFT code, RPA@r²SCAN dielectric matrix at one q-point with its ground state (8 atoms, 9 k-points, 903 empty bands, 150 eV screening cutoff): 13 s on 16 vCPUs (AMD EPYC).", "Our DFT code, DD-RSH-CAM single point (8 atoms, 6×6×6 k-mesh): 39 s on 16 vCPUs (AMD EPYC).", "Our DFT code, r²SCAN single point (8 atoms, 5×5×5 k-mesh): 4 s on 4 vCPUs (AMD EPYC 9R45).", "Our DFT code, HSE06 single point (8 atoms, 6×6×6 k-mesh): 22 s on 16 vCPUs (AMD EPYC).", "Our DFT code, r²SCAN single point with band energies (8 atoms, 6×6×6 k-mesh, bands at 4 k-points): 7 s on 4 vCPUs (AMD EPYC).", "Our DFT code, r²SCAN DFPT Γ-point phonons, permittivity and Born charges with their ground state (8 atoms, 432 k-points, 12×12×12 k-mesh for the density and further k-points of its own for the field's response): 2.1 min on 16 vCPUs (AMD EPYC).", "pydefect, finite-size charge corrections, 9 runs: 2 s each on 4 vCPUs, summing to 18 s.", "Its runs, timed or not, include those on the perfect crystal, and the semilocal search for the defect's structures."]}}